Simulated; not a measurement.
{"formula": "NbPt6Ag", "space_group": "P4/mmm", "property": "relaxed structure and formation energy", "method": {"name": "r²SCAN", "program": "our DFT code", "known_error": "On alloys and other crystals with few anions or none in our tests, it missed measured formation enthalpies by 0.05 eV per atom and volumes by 1.5% on average. Its competing phases and elements may have used any of our builds. Put on one zero, their energies agreed within 0.13 meV per atom in nine of ten, but about one magnetic run in fifty ended in another state."}, "notes": ["A learned potential took the relaxation's first steps, and DFT finished it. No distortion of lower symmetry was looked for, except any that an order of spins or orbitals brings, so the crystal may be unstable against one.", "The values with spin–orbit coupling rest on a further run, with no atom moved. All the others leave it out. In our tests on six compounds, our DFT code and VASP differed by 0.01 eV per atom on average in the coupling's effect on the formation energy.", "The hull is built from a list of measured and predicted phases of these elements, in the same method. Most of those were relaxed by a learned potential and then loosely by DFT, which in a few left the potential's cell as it was.", "In our tests the cohesive energies of 22 transition metals missed by 0.4 eV per atom on average, and a compound carries its elements' errors in proportion.", "The states at the Fermi level are averaged over about 0.1 eV.", "A label such as Pt1 counts that element's sites, in the structure's order.", "The formation energy is relative to bcc Nb, fcc Pt and fcc Ag.", "Our list of phases has no other structure of this formula, so none was compared."], "structure": {"cell": {"a": 3.985, "c": 7.868}, "sites": [["Nb", "1a", 0, 0, 0], ["Pt", "1c", 0.5, 0.5, 0], ["Pt", "1d", 0.5, 0.5, 0.5], ["Pt", "4i", 0, 0.5, 0.2419], ["Ag", "1b", 0, 0, 0.5]], "relaxed_in": "r²SCAN", "before_relaxation": {"source": "a calculated one from the Alexandria database", "space_group": "P4/mmm", "cell": {"a": 4.011, "c": 7.954}, "sites": [["Nb", "1a", 0, 0, 0], ["Pt", "1c", 0.5, 0.5, 0], ["Pt", "1d", 0.5, 0.5, 0.5], ["Pt", "4i", 0, 0.5, 0.242], ["Ag", "1b", 0, 0, 0.5]]}}, "values": {"formation_energy_eV_per_atom": -0.428, "energy_above_hull_meV_per_atom": 0, "cohesive_energy_eV_per_atom": 5.85, "band_gap_eV": 0.0, "states_at_fermi_level_per_eV_per_atom": 0.77, "unenhanced_sommerfeld_coefficient_mJ_per_K2_per_mol_of_atoms": 1.8, "density_g_per_cm3": 18.22, "volume_Å3_per_atom": 15.62, "magnetic_order": "none", "formation_energy_with_spin_orbit_eV_per_atom": -0.405, "band_gap_with_spin_orbit_eV": 0.0, "states_at_fermi_level_with_spin_orbit_per_eV_per_atom": 0.77, "dimensions_of_bonding": 3, "is_polar": false, "nearest_neighbours_Å": {"Nb–Pt": 2.76, "Pt–Pt": 2.76, "Pt–Ag": 2.82}, "neighbours": {"Nb": "12 Pt (8 at 2.76 and 4 at 2.82 Å) [cuboctahedron]", "Pt1": "8 Pt at 2.76 Å and 4 Nb at 2.82 Å [cuboctahedron]", "Pt2": "4 Ag at 2.82 Å and 8 Pt at 2.85 Å [cuboctahedron]", "Pt3": "2 Nb at 2.76 Å, 8 Pt (2 at 2.76, 4 at 2.82 and 2 at 2.85 Å) and 2 Ag at 2.85 Å [cuboctahedron]", "Ag": "12 Pt (4 at 2.82 and 8 at 2.85 Å) [cuboctahedron]"}, "shortest_distances_of_other_pairs_Å": {"Nb–Ag": 3.93, "Nb–Nb": 3.99, "Ag–Ag": 3.99}, "lowest_mixture_of_other_formulas": [{"formula": "NbPt8", "space_group": "I4/mmm", "share_of_atoms": 0.643, "formation_energy_eV_per_atom": -0.415, "structure_is_by_analogy": true}, {"formula": "NbPt3", "space_group": "Pmmn", "share_of_atoms": 0.214, "formation_energy_eV_per_atom": -0.724, "structure_is_from": "the Materials Project"}, {"formula": "PtAg7", "space_group": "Fm-3m", "share_of_atoms": 0.143, "formation_energy_eV_per_atom": -0.026, "structure_is_from": "Alexandria"}], "energy_above_that_mixture_meV_per_atom": -3}, "notes_on_the_results": {"notes": ["The relaxed crystal is itself among the listed phases, one from Alexandria.", "No lower state came from starting with parallel or opposed spins."]}, "run_times": {"relaxation_and_ground_state": ["The learned potential PET-MAD, first guess at the structure, which DFT may not use (8 atoms): 11 s on 4 vCPUs (AMD EPYC).", "Our DFT code, r²SCAN single point, 11 runs (8 atoms): from 9 s (294 k-points, light settings) to 16 s (294 k-points, spin-polarised, light settings) on 4 vCPUs (AMD EPYC), summing to 2.4 min.", "Our DFT code, r²SCAN relaxation (8 atoms, 294 k-points, 4 steps): 14 s on 4 vCPUs (AMD EPYC).", "Our DFT code, r²SCAN single point with band energies (8 atoms, 384 k-points, bands at 178 k-points): 20 s on 4 vCPUs (AMD EPYC).", "Our DFT code, r²SCAN single point with density of states (8 atoms, 144 k-points, 1,152-point k-mesh for the density of states): 17 s on 4 vCPUs (AMD EPYC).", "Our DFT code, r²SCAN+SOC single point with density of states (8 atoms, 144 k-points, 1,152-point k-mesh for the density of states): 18 s on 16 vCPUs (AMD EPYC).", "Together these used 18 vCPU-minutes."]}}